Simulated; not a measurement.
{"formula": "Zr2NiRuSb2", "space_group": "I-42d", "property": "Seebeck coefficient against doping and temperature", "of": {"carriers": "electrons"}, "method": {"name": "Boltzmann equation at a constant relaxation time, on HSE06's bands with spin–orbit coupling, as our own script fitted them to its levels and r²SCAN's", "program": "The DFT code and BoltzTraP2 26.3.1", "known_error": "In our tests on 16 doped crystals with gaps under 1 eV in r²SCAN, it missed 66 measured coefficients by 20 μV/K in the median, and nine in ten by under 70."}, "notes": ["BoltzTraP2 interpolated the bands from 163 k-points that symmetry leaves distinct, and misses further points near the edges by about 2 meV.", "In an intermetallic compound of a transition metal, HSE06 can make the gap far too wide.", "Each mass is that of one parabolic band with as many electrons and the same conductivity or Seebeck coefficient. Those are of the electrons alone, and count the undoped crystal's own among them.", "The values without an axis are for grains of all orientations side by side.", "While one sign of carrier conducts, the coefficient depends on how the relaxation time changes with energy, and not on its length. The second set of values has scattering in proportion to the density of states, which in doped crystals missed measurements by more, nearly always falling short, and sometimes had the wrong sign.", "The highest power factor is sought among the dopings of 10¹⁷ to 10²¹ per cm³ that give the coefficient the carriers' own sign, and leave the Fermi level within 0.5 eV of the gap.", "Doping only moves the Fermi level in the static crystal's bands, which is crude at 10²¹ per cm³. Phonon drag and polarons are left out, and whether the crystal can be so doped or so heated isn't calculated."], "caution": "Some of these results are doubtful; see the notes after them.", "values": {"net_doping_per_cm3": [1e+18, 1e+19, 1e+20, 1e+21], "seebeck_coefficient_microvolt_per_K": {"300 K": [-496, -301, -128, -35], "600 K": [-591, -394, -206, -68], "900 K": [-353, -443, -257, -96]}, "seebeck_coefficient_with_scattering_by_density_of_states_microvolt_per_K": {"300 K": [-443, -249, -88, -17], "600 K": [-535, -339, -156, -38], "900 K": [-385, -389, -203, -58]}, "seebeck_coefficient_by_axis_microvolt_per_K": {"a": {"300 K": [-499, -303, -130, -37], "600 K": [-594, -397, -208, -70], "900 K": [-387, -446, -260, -98]}, "c": {"300 K": [-487, -291, -120, -26], "600 K": [-579, -383, -196, -56], "900 K": [-219, -426, -245, -85]}}, "conductivity_over_relaxation_time_1e18_per_ohm_m_s": {"300 K": [0.042, 0.42, 4.0, 33], "600 K": [0.039, 0.39, 3.8, 32], "900 K": [0.066, 0.37, 3.6, 31]}, "conductivity_over_relaxation_time_by_axis_1e18_per_ohm_m_s": {"a": {"300 K": [0.05, 0.5, 4.8, 41], "600 K": [0.047, 0.47, 4.6, 41], "900 K": [0.079, 0.45, 4.4, 40]}, "c": {"300 K": [0.026, 0.26, 2.3, 16], "600 K": [0.022, 0.22, 2.1, 15], "900 K": [0.04, 0.2, 1.9, 15]}}, "undoped_seebeck_coefficient_microvolt_per_K": {"600 K": -54, "900 K": -78}, "undoped_seebeck_coefficient_with_scattering_by_density_of_states_microvolt_per_K": {"600 K": -26, "900 K": -195}, "undoped_seebeck_coefficient_by_axis_microvolt_per_K": {"a": {"600 K": -135, "900 K": -132}, "c": {"600 K": 188, "900 K": 102}}, "undoped_conductivity_over_relaxation_time_1e18_per_ohm_m_s": {"600 K": 0.0016, "900 K": 0.052}, "undoped_conductivity_over_relaxation_time_by_axis_1e18_per_ohm_m_s": {"a": {"600 K": 0.0018, "900 K": 0.06}, "c": {"600 K": 0.0012, "900 K": 0.036}}, "undoped_carriers_of_each_sign_per_cm3": {"600 K": 2.3e+16, "900 K": 8.4e+17}, "fermi_level_above_the_conduction_band_bottom_eV": {"300 K": [-0.08, -0.02, 0.06, 0.3], "600 K": [-0.23, -0.11, 0.03, 0.29], "900 K": [-0.36, -0.21, -0.02, 0.28]}, "conductivity_mass_in_electron_masses": {"300 K": [0.67, 0.67, 0.71, 0.86], "600 K": [0.73, 0.73, 0.75, 0.87], "900 K": [0.77, 0.77, 0.79, 0.9]}, "seebeck_mass_in_electron_masses": {"300 K": [1.0, 1.0, 1.1, 1.2], "600 K": [1.1, 1.1, 1.1, 1.2], "900 K": [1.1, 1.1, 1.1, 1.1]}, "highest_power_factor_over_relaxation_time_1e10_W_per_m_K2_s": {"300 K": 6.5, "600 K": 18, "900 K": 32}, "doping_at_that_power_factor_per_cm3": {"300 K": 1e+20, "600 K": 3e+20, "900 K": 5e+20}, "seebeck_coefficient_at_that_power_factor_microvolt_per_K": {"300 K": -130, "600 K": -132, "900 K": -143}, "gap_of_these_bands_eV": 0.83}, "structure": {"cell": {"a": 6.215, "c": 12.415}, "sites": [["Zr", "8d", 0.2473, 0.25, 0.125], ["Ni", "4a", 0, 0, 0], ["Ru", "4b", 0, 0, 0.5], ["Sb", "8d", 0.7535, 0.25, 0.125]], "relaxed_in": "r²SCAN", "starting_structure": "a calculated one from the Open Quantum Materials Database"}, "ground_state": {"method": "r²SCAN", "program": "dft", "energy_above_hull_meV_per_atom": 0, "magnetic_order": "none"}, "notes_on_the_results": {"notes": ["The bands are r²SCAN's, corrected by a fit to HSE06's own levels at 35 k-points. Near the edges the fit misses a point that is left out of it by about 5 meV, on average.", "The bands have a gap of 0.83 eV, against a gap of 0.63 eV in r²SCAN with spin–orbit coupling. HSE06 was made self-consistent on a thin k-mesh, which can widen a narrow gap by about 0.05 eV.", "Within 0.3 eV of their bottom, the conduction bands have minima at a point near k = (0, 0, 0.75) (2 valleys). Here k is in the reciprocal axes of the conventional cell. Valleys with a barrier of under 15 meV between them count as one.", "The undoped crystal's own electrons and holes change the coefficient by 10 μV/K or more up to 10¹⁸ per cm³ at 900 K, and the second set's often at heavier doping and lower temperature too. Those values hang on the gap, and on giving electrons and holes the same relaxation time.", "The undoped values hang on the gap, and the coefficient above all on the assumption that electrons and holes have the same relaxation time. At 600 K they hold only for a perfect crystal, since a real one's defects can outnumber so few carriers. At 300 K the gap is too wide for the sums to give them.", "The remaining notes are on the crystal's structure and ground state.", "Without spin–orbit coupling, a narrow gap in r²SCAN of a compound of Sb, Te, Hg or Tl can be too wide as well as too narrow."]}, "run_times": {"this_property": ["r²SCAN+SOC single point with band energies, 6 runs (12 atoms, 75 k-points): from 26 s (bands at 5 k-points) to 93 s (bands at 55 k-points) on 16 vCPUs (Intel Xeon), summing to 5.3 min.", "Gaussian-process model of a hybrid's correction to the bands, 3 runs: 1 s each on 4 vCPUs (AMD EPYC), summing to 3 s.", "HSE06+SOC single point with band energies, 3 runs (12 atoms, 16 k-points, light settings): from 6.1 min (bands at 9 k-points) to 6.5 min (bands at 12 k-points) on 16 vCPUs (Intel Xeon), summing to 19 min.", "BoltzTraP2, band interpolation and Boltzmann transport (12 atoms, 28 bands, 163 irreducible k-points): 5 s on 4 vCPUs (AMD EPYC).", "BoltzTraP2, band interpolation and search for valleys (12 atoms, 28 bands, 163 irreducible k-points): 2 s on 4 vCPUs (AMD EPYC).", "Together these used 6.5 vCPU-hours."]}}